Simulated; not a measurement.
{"formula": "NaRa2NpO6", "space_group": "Fm-3m", "property": "relaxed structure and formation energy", "method": {"name": "r²SCAN", "program": "dft", "known_error": "On compounds of Pa to Cm in our tests, with or without rVV10, it missed over 50 measured formation enthalpies by 0.07 to 0.08 eV per atom and 147 volumes by 2.2% on average."}, "notes": ["DFT took every step of the relaxation. No distortion of lower symmetry was looked for, except any that an order of spins or orbitals brings, so the crystal may be unstable against one.", "The values with spin–orbit coupling rest on a further run, with no atom moved. All the others leave it out. With Pa to Cm we haven't tested the coupling's effect on the formation energy against measurement, and it can differ much between functionals and between programs.", "The hull is built from a list of measured and predicted phases of these elements, in the same method. Most of those were relaxed by a learned potential and then loosely by DFT, which in a few left the potential's cell as it was.", "In our tests the cohesive energies of Th to Cm missed by up to 1 eV per atom.", "The formation energy is relative to bcc Na, bcc Ra, α-Np and O₂ molecules.", "Our list of phases has no other structure of this formula, so none was compared.", "Nearly all the compounds of Ra from which the hull is built are copies of like elements' compounds, so a missing competing phase is likelier than usual.", "Radium and neptunium have no stable isotopes, so this crystal is radioactive.", "Where empty 5f levels set the gap, that in r²SCAN can be far narrower than a hybrid functional's, and we haven't tested it against measurement.", "With spin–orbit coupling a gap in r²SCAN is usually too narrow, so it needn't be nearer the real one than the gap without."], "values": {"formation_energy_eV_per_atom": -2.861, "energy_above_hull_meV_per_atom": 0, "cohesive_energy_eV_per_atom": 5.4, "band_gap_eV": 1.33, "gap_is_direct": false, "least_direct_gap_eV": 1.35, "density_g_per_cm3": 8.2, "volume_Å3_per_atom": 16.37, "magnetic_order": "none", "formation_energy_with_spin_orbit_eV_per_atom": -2.902, "band_gap_with_spin_orbit_eV": 0.95, "least_direct_gap_with_spin_orbit_eV": 0.95, "dimensions_of_bonding": 3, "is_polar": false, "nearest_neighbours_Å": {"Np–O": 2.01, "Na–O": 2.33, "Ra–O": 3.07}, "neighbours": {"Na": "6 O at 2.33 Å [NaO₆ octahedron]", "Ra": "12 O at 3.07 Å [RaO₁₂ cuboctahedron]", "Np": "6 O at 2.01 Å [NpO₆ octahedron]", "O": "1 Np at 2.01 Å, 1 Na at 2.33 Å and 4 Ra at 3.07 Å"}, "shortest_distances_of_other_pairs_Å": {"Na–Ra": 3.76, "Ra–Np": 3.76}, "lowest_mixture_of_other_formulas": [{"formula": "Ra2NpO5", "space_group": "C2/c", "share_of_atoms": 0.64, "formation_energy_eV_per_atom": -3.155, "structure_is_by_analogy": true}, {"formula": "Na5NpO6", "space_group": "C2/m", "share_of_atoms": 0.24, "formation_energy_eV_per_atom": -2.271, "structure_is_from": "the Materials Project"}, {"formula": "RaO2", "space_group": "I4/mmm", "share_of_atoms": 0.12, "formation_energy_eV_per_atom": -1.966, "structure_is_by_analogy": true}], "energy_above_that_mixture_meV_per_atom": -61}, "structure": {"cell": {"a": 8.684}, "sites": [["Na", "4a", 0, 0, 0], ["Ra", "8c", 0.25, 0.25, 0.25], ["Np", "4b", 0.5, 0.5, 0.5], ["O", "24e", 0.2684, 0, 0]], "relaxed_in": "r²SCAN", "before_relaxation": {"source": "a guess, made by putting other elements into another crystal's structure, with its cell estimated from like compounds, by learned potentials and a fit to DFT's volumes", "space_group": "Fm-3m", "cell": {"a": 8.627}, "sites": [["Na", "4a", 0, 0, 0], ["Ra", "8c", 0.25, 0.25, 0.25], ["Np", "4b", 0.5, 0.5, 0.5], ["O", "24e", 0.2657, 0, 0]]}}, "notes_on_the_results": {"notes": ["Through its 6 O, Na shares faces with 8 Ra, and corners with 6 Np. Through its 12 O, Ra shares faces with 4 Na, 6 Ra and 4 Np, and corners with 12 Ra. Through its 6 O, Np shares faces with 8 Ra, and corners with 6 Na.", "The relaxed crystal is itself among the listed phases, one built by analogy with a form of NaBa₂UO₆.", "No moments survive from a start with parallel spins.", "The band gap is indirect, from a point near k = (0.58, 0.58, 0) to Γ. The least direct gap lies at a point near k = (0.57, 0.57, 0). Here k is in the reciprocal axes of the conventional cell."]}, "run_times": {"relaxation_and_ground_state": ["r²SCAN single point, 4 runs (10 atoms): from 4 s (4×4×4 k-mesh) to 23 s (4×4×4 k-mesh, spin-polarised) on 4 vCPUs (AMD EPYC), summing to 40 s.", "r²SCAN relaxation (10 atoms, 4×4×4 k-mesh, 5 steps): 14 s on 4 vCPUs (AMD EPYC).", "r²SCAN single point with band energies, 2 runs (10 atoms, 4×4×4 k-mesh): 6 s (bands at 10 k-points) and 7 s (bands at 33 k-points) on 4 vCPUs (AMD EPYC).", "r²SCAN+SOC single point with band energies (10 atoms, 4×4×4 k-mesh, bands at 10 k-points): 30 s on 4 vCPUs (AMD EPYC).", "r²SCAN+SOC single point with band energies (10 atoms, 4×4×4 k-mesh, with a search for the band edges over many further k-points): 40 s on 16 vCPUs (Intel Xeon).", "Together these used 17 vCPU-minutes."]}}